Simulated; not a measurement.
{"formula": "Y3CuSiS7", "space_group": "P6_3", "property": "Raman spectrum", "method": {"name": "harmonic modes at Γ, from force constants, Born charges and Raman tensors by perturbation theory in r²SCAN, with Placzek's formula for a powder's areas at 532 nm and 300 K, off resonance", "program": "The DFT code, with our own scripts for the modes, their symmetries and their areas", "known_error": "In our tests on 40 insulators, half of 110 measured Raman lines were met within 1.4%, and nine in ten within 7%; the line of largest area was the one that is measured strongest in 8 of 10 crystals (whose spectra we took from memory), and no efficiency was set against a measured one."}, "notes": ["Strongest means of largest area. Widths aren't calculated, and a narrow line may stand taller.", "Only a few kinds of bond are examined in naming a mode's motion, so it may also stretch others.", "The remaining notes are on the crystal's structure and ground state.", "r²SCAN puts Cu's and Ag's filled d levels too high, so such a compound's gap is typically 0.6 to 1.1 eV too narrow, and can close."], "caution": "Some of these results are doubtful; see the notes after them.", "values": {"lines_allowed_by_symmetry": 34, "strongest_line_cm-1": 401, "strongest_line_percent_of_area": 30, "strongest_line_efficiency_1e-9_per_cm_per_sr": 450, "total_efficiency_1e-9_per_cm_per_sr": 1500, "lines": [{"frequency_cm-1": 59, "symmetry": "A", "area_percent_of_strongest": 8, "kinetic_energy_and_motion": "Y 61%, S 21%, Cu 17%"}, {"frequency_cm-1": 76, "symmetry": "A", "area_percent_of_strongest": 7, "kinetic_energy_and_motion": "Cu 63%, Y 29%"}, {"frequency_cm-1": 98, "symmetry": "E1", "area_percent_of_strongest": 1, "kinetic_energy_and_motion": "Y 86%"}, {"frequency_cm-1": 99, "symmetry": "E2", "area_percent_of_strongest": 5, "kinetic_energy_and_motion": "Y 75%"}, {"frequency_cm-1": 107, "symmetry": "E2", "area_percent_of_strongest": 1, "kinetic_energy_and_motion": "Y 62%, S 25%"}, {"frequency_cm-1": 122, "symmetry": "E2", "area_percent_of_strongest": "<1", "kinetic_energy_and_motion": "Cu 46%, Y 30%, S 24%"}, {"frequency_cm-1": 124, "symmetry": "E1", "area_percent_of_strongest": 7, "kinetic_energy_and_motion": "Cu 43%, Y 36%, S 20%"}, {"frequency_cm-1": 136, "symmetry": "E2", "area_percent_of_strongest": "<1", "kinetic_energy_and_motion": "Y 83%"}, {"frequency_cm-1": 138, "symmetry": "E1", "area_percent_of_strongest": 12, "kinetic_energy_and_motion": "S 46%, Y 32%"}, {"frequency_cm-1": 152, "symmetry": "A", "area_percent_of_strongest": 31, "kinetic_energy_and_motion": "S 72%"}, {"frequency_cm-1": 153, "symmetry": "E1", "area_percent_of_strongest": 6, "kinetic_energy_and_motion": "Y 50%, S 40%"}, {"frequency_cm-1": 162, "symmetry": "E2", "area_percent_of_strongest": 4, "kinetic_energy_and_motion": "S 50%, Y 24%, Si 22%"}, {"frequency_cm-1": 172, "symmetry": "A", "area_percent_of_strongest": 10, "kinetic_energy_and_motion": "S 51%, Y 43%"}, {"frequency_cm-1": 181, "symmetry": "E1", "area_percent_of_strongest": 24, "kinetic_energy_and_motion": "S 73%, Y 23%"}, {"frequency_cm-1": 186, "symmetry": "E2", "area_percent_of_strongest": 1, "kinetic_energy_and_motion": "S 90%"}, {"frequency_cm-1": 201, "symmetry": "A", "area_percent_of_strongest": 13, "kinetic_energy_and_motion": "Y 77%, S 21%"}, {"frequency_cm-1": 202, "symmetry": "E1", "area_percent_of_strongest": 8, "kinetic_energy_and_motion": "S 88%"}, {"frequency_cm-1": 223, "symmetry": "E2", "area_percent_of_strongest": 4, "kinetic_energy_and_motion": "S 97%"}, {"frequency_cm-1": 227, "symmetry": "A", "area_percent_of_strongest": 7, "kinetic_energy_and_motion": "S 76%, Y 22%"}, {"frequency_cm-1": 233, "symmetry": "E2", "area_percent_of_strongest": 3, "kinetic_energy_and_motion": "S 89%"}, {"frequency_cm-1": 233, "symmetry": "E1", "area_percent_of_strongest": 32, "kinetic_energy_and_motion": "S 90%"}, {"frequency_cm-1": 240, "symmetry": "A", "area_percent_of_strongest": 1, "kinetic_energy_and_motion": "S 92%"}, {"frequency_cm-1": 261, "symmetry": "E1", "area_percent_of_strongest": 1, "kinetic_energy_and_motion": "S 81%"}, {"frequency_cm-1": 263, "symmetry": "E2", "area_percent_of_strongest": 3, "kinetic_energy_and_motion": "S 92%"}, {"frequency_cm-1": 293, "symmetry": "A", "area_percent_of_strongest": 5, "kinetic_energy_and_motion": "S 84%, Si 15%"}, {"frequency_cm-1": 296, "symmetry": "E2", "area_percent_of_strongest": 6, "kinetic_energy_and_motion": "S 88%"}, {"frequency_cm-1": 304, "symmetry": "E1", "area_percent_of_strongest": 1, "kinetic_energy_and_motion": "S 95%"}, {"frequency_cm-1": 327, "symmetry": "A", "area_percent_of_strongest": 2, "kinetic_energy_and_motion": "S 97%; stretches Cu–S"}, {"frequency_cm-1": 335, "symmetry": "E2", "area_percent_of_strongest": 12, "kinetic_energy_and_motion": "S 78%, Cu 21%; stretches Cu–S"}, {"frequency_cm-1": 338, "symmetry": "E1", "area_percent_of_strongest": 5, "kinetic_energy_and_motion": "S 77%, Cu 22%; stretches Cu–S"}, {"frequency_cm-1": 401, "symmetry": "A", "area_percent_of_strongest": 100, "kinetic_energy_and_motion": "S 100%"}, {"frequency_cm-1": 503, "symmetry": "E1", "area_percent_of_strongest": 1, "kinetic_energy_and_motion": "Si 61%, S 39%; stretches Si–S"}, {"frequency_cm-1": 522, "symmetry": "E2", "area_percent_of_strongest": 3, "kinetic_energy_and_motion": "Si 60%, S 39%; stretches Si–S"}, {"frequency_cm-1": 554, "symmetry": "A", "area_percent_of_strongest": 2, "kinetic_energy_and_motion": "Si 61%, S 39%; stretches Si–S"}], "optical_modes_by_where_symmetry_allows_them": {"Raman": "12E2", "Raman and infrared": "11A + 11E1", "neither Raman nor infrared": "12B"}, "mean_electronic_permittivity": 6.84}, "structure": {"cell": {"a": 9.887, "c": 5.704}, "sites": [["Y", "6c", 0.1291, 0.3574, 0], ["Cu", "2a", 0, 0, 0.4558], ["Si", "2b", "1/3", "2/3", 0.5892], ["S", "2b", "1/3", "2/3", 0.2209], ["S", "6c", 0.0941, 0.2565, 0.4713], ["S", "6c", 0.1072, 0.5835, 0.7375]], "relaxed_in": "r²SCAN", "starting_structure": "a calculated one from the Materials Project"}, "ground_state": {"method": "r²SCAN", "program": "dft", "energy_above_hull_meV_per_atom": 0, "magnetic_order": "none"}, "notes_on_the_results": {"notes": ["In the vibration at 401 cm⁻¹, with the largest move of an atom taken as 0.1 Å, the first-order changes of length include +0.09 to +0.10 Å for Si–S (2.10 to 2.13 Å long, and changing most at 2.13) and −0.06 to +0.01 Å for Y–S (2.76 to 3.14 Å long, and changing most at 3.00).", "For the three strongest lines, the sites with at least 15% of the kinetic energy are: S3 (76%) and S1 (23%) in the A line at 401 cm⁻¹; S3 (57%), S2 (18%) and S1 (15%) in the E1 line at 233 cm⁻¹; S3 (36%) and S2 (23%) in the A line at 152 cm⁻¹. An element's sites are numbered in the structure's order.", "With a least direct gap of only 2.26 eV in r²SCAN, the Raman strengths are rough, and in our test a gap of 1.2 eV gave ZnO the wrong strongest line. They grow fast as a gap narrows, so any error in the gap shows in them, and a laser of 2.33 eV that is near the real gap, or above it, gives other strengths, by resonance.", "Polar modes are given at their transverse frequencies, with only the Raman area that is scattered within about 15 cm⁻¹ of those. Their longitudinal and oblique waves scatter at other frequencies, up to 573 cm⁻¹, and are left out of the lines, the total and the shares.", "A separate calculation of its harmonic spectrum, by frozen waves, found no imaginary mode at its own wavevectors."]}, "run_times": {"this_property": ["r²SCAN DFPT Γ-point phonons, permittivity and Born charges with their ground state (24 atoms, 45 k-points, further k-points of its own for the field's response): 1.9 min on 16 vCPUs (AMD EPYC).", "r²SCAN DFPT Raman tensors and χ⁽²⁾ with their ground state (24 atoms, 36 k-points, further k-points of its own for the field's response): 4.0 min on 16 vCPUs (AMD EPYC).", "Together these used 94 vCPU-minutes."]}}